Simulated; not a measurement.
{"material": "amorphous Ge₅₀Sb₁₅Sn₅Te₃₀", "nominal_atomic_percent": {"Ge": 50.0, "Sb": 15.0, "Sn": 5.0, "Te": 30.0}, "how_its_cells_were_made": "A learned potential (a NEP) cooled 6 melts of about 100 atoms (starting temperature 1200 K) at 0.7 K/ps, under 0.3 GPa, and another, PET-MAD, annealed them. VASP, in r²SCAN+rVV10 without spin, then relaxed each glass's atoms and volume at 0 K. The melts were cooled under a load, which was chosen to bring six trial glasses near their measured densities. So fast a quench leaves more disorder than a real glass has, and the composition may really crystallise or unmix.", "cell": "Number 1 of 6. One cell's values scatter about the glass's.", "atoms_in_the_cell": {"Ge": 48, "Sb": 14, "Sn": 5, "Te": 29}, "structure": {"method": "A learned potential's quench, last relaxed in r²SCAN+rVV10 by our DFT code.", "cubic_cell_side_angstrom": 14.113, "positions_angstrom": {"Ge": [[11.11, 4.01, 7.62], [4.93, 8.03, 4.18], [8.56, 9.85, 0.6], [5.77, 12.82, 7.82], [8.31, 6.65, 12.4], [12.4, 6.49, 12.06], [4.23, 10.06, 0.34], [7.11, 4.49, 12.16], [9.38, 13.4, 10.12], [5.69, 13.2, 12.14], [4.34, 11.39, 6.36], [0.41, 3.67, 6.52], [1.0, 11.76, 11.68], [6.45, 7.89, 7.64], [8.34, 6.91, 6.26], [10.51, 2.83, 11.11], [0.15, 1.54, 7.72], [8.3, 12.92, 7.87], [3.08, 0.72, 10.0], [9.25, 7.48, 0.39], [5.06, 4.72, 13.56], [0.75, 1.39, 10.1], [1.61, 0.12, 6.36], [13.11, 11.84, 4.62], [9.67, 4.5, 9.55], [3.97, 0.98, 0.83], [6.79, 8.38, 11.59], [7.25, 4.26, 9.69], [10.41, 11.45, 0.17], [5.0, 10.1, 2.77], [7.51, 0.51, 11.11], [2.58, 12.46, 9.85], [7.43, 8.07, 4.24], [2.54, 4.15, 12.99], [8.1, 6.62, 2.37], [6.85, 1.91, 9.14], [2.96, 8.39, 12.93], [10.21, 6.45, 10.87], [3.23, 3.98, 2.94], [13.25, 13.85, 11.19], [11.58, 6.73, 0.33], [11.98, 12.57, 6.83], [13.15, 8.03, 1.82], [5.84, 5.56, 8.2], [2.2, 12.05, 7.4], [4.52, 8.89, 6.42], [4.76, 1.03, 8.22], [11.29, 0.8, 9.98]], "Sb": [[12.99, 3.53, 4.28], [7.26, 13.5, 3.6], [8.56, 2.3, 12.88], [11.64, 1.31, 7.34], [7.67, 10.52, 3.03], [2.99, 4.25, 6.0], [10.83, 5.28, 5.27], [3.89, 1.51, 5.75], [7.65, 9.53, 9.33], [9.03, 4.19, 3.2], [6.56, 10.57, 13.12], [0.5, 9.98, 7.05], [12.59, 3.81, 12.5], [3.24, 6.71, 2.46]], "Sn": [[10.78, 11.52, 3.21], [14.11, 12.08, 1.42], [13.03, 7.6, 5.43], [10.1, 0.07, 0.33], [12.34, 9.35, 10.94]], "Te": [[4.52, 7.11, 11.25], [9.68, 11.26, 6.31], [2.36, 7.87, 7.44], [10.0, 0.36, 3.25], [11.03, 8.53, 3.48], [13.36, 5.46, 8.09], [8.26, 1.31, 6.97], [2.58, 12.13, 13.93], [0.22, 5.89, 3.45], [6.7, 13.62, 0.87], [1.61, 2.91, 1.07], [5.51, 3.14, 1.7], [9.79, 11.25, 11.55], [10.18, 8.25, 8.94], [0.62, 3.92, 10.67], [1.47, 6.51, 13.98], [3.57, 4.45, 8.85], [1.37, 9.19, 11.02], [5.02, 11.47, 9.98], [13.1, 0.29, 14.0], [0.8, 9.93, 4.07], [0.28, 14.09, 4.08], [6.6, 4.83, 5.78], [4.25, 1.66, 12.22], [11.04, 4.25, 1.23], [5.71, 6.85, 0.96], [12.67, 10.06, 13.89], [13.1, 11.75, 9.15], [4.17, 12.35, 3.9]]}}, "density": {"method": "The volume that VASP's r²SCAN+rVV10 gave after the learned potential's quench.", "known_error": "It was about 4% under the measured density in 32 chalcogenide glasses and films.", "g_per_cm3": 5.6}, "thermal_conductivity": {"method": "Calculated by the harmonic theory of Allen and Feldman, in r²SCAN+rVV10 without spin, by our plane-wave PAW DFT code. That relaxed the cell's atoms again at its volume, to 0.003 eV/Å, and found its force constants by perturbation theory, at 300 eV and Γ. They were interpolated to 4×4×4 wavevectors. The long-ranged forces of the Born charges are left out in this cell, where the filled and empty levels at that k-point, which may be a defect's, lie within 0.5 eV, and the levels there are smeared by 0.05 eV. A mode's diffusivity sums its couplings to the others by the heat flux, and we gave that sum's delta function a Gaussian's standard deviation of 0.38 meV, which is four spacings of the lower half of the modes. The modes have Bose–Einstein statistics, and the structure is frozen at every temperature. Anharmonicity, the long free paths of sound waves, any electrons' heat and a film's interfaces are left out.", "known_error": "It usually reads low, and it failed its check on changes. For about 35 chalcogenide glasses and films at room temperature, it gave a median of about 0.75 of the measured value, and 0.6 to 1.15 for eight in ten. Most bulk selenides read about 0.7, as did Ge₂Sb₂Te₅, the best-measured film, while one laboratory's films and two Te-rich glasses mostly read high. It followed the changes among bulk Ge–Ga–Se glasses, but among like tellurides it did worse than assuming none. Other temperatures are unchecked, and many such glasses soften or crystallise below 600 K.", "at_300_k_w_per_m_k": 0.172, "along_x_y_and_z_at_300_k_w_per_m_k": [0.178, 0.172, 0.165], "by_temperature_w_per_m_k": {"100 K": 0.157, "150 K": 0.165, "200 K": 0.169, "250 K": 0.171, "300 K": 0.172, "400 K": 0.173, "500 K": 0.173, "600 K": 0.173}}, "run_times": ["r²SCAN+rVV10 relaxation, perturbation theory and Allen–Feldman sums in our DFT code (96 atoms): 814 s on 16 vCPUs (AMD EPYC)."]}